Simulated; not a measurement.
{"formula": "CaZnPb", "space_group": "P6_3/mmc", "property": "plasma frequency and Fermi velocity", "method": {"name": "r²SCAN", "program": "The DFT code and BoltzTraP2 26.3.1", "known_error": "In our tests on 28 metals, its plasma frequencies missed the measured ones by 13% in the median and were mostly too high, most of all in the magnets Fe and FeSn, at 1.7 and 2.6 times the measured."}, "notes": ["BoltzTraP2 interpolated the bands from 264 irreducible k-points. The sums over the Fermi surface are at 300 K, without spin–orbit coupling. The plasma frequency is Drude's, unscreened. All electrons are taken to have one mean free path λ, which isn't calculated. Correlations that make electrons heavier are left out.", "The remaining notes are on the crystal's structure and ground state.", "A real form can lie above another if it is made at high pressure or temperature. DFT can also misrank two forms, as r²SCAN puts rutile above anatase, and hcp Co above bcc."], "values": {"plasma_frequency_eV": 1.52, "rms_fermi_velocity_1e5_m_per_s": 5.65, "resistivity_times_mean_free_path_1e-16_ohm_m2": 128, "lowest_plasma_frequency_eV": 0.78, "highest_plasma_frequency_eV": 1.78, "resistivity_times_mean_free_path_along_best_axis_1e-16_ohm_m2": 96.7, "resistivity_times_mean_free_path_along_worst_axis_1e-16_ohm_m2": 361}, "structure": {"cell": {"a": 4.623, "c": 8.476}, "sites": [["Ca", "2a", 0, 0, 0], ["Zn", "2c", "1/3", "2/3", 0.25], ["Pb", "2d", "1/3", "2/3", 0.75]], "relaxed_in": "r²SCAN", "starting_structure": "a calculated one from the Materials Project"}, "ground_state": {"method": "r²SCAN", "program": "dft", "energy_above_hull_meV_per_atom": 45, "magnetic_order": "none"}, "notes_on_the_results": {"notes": ["The plasma frequency is 1.78 eV in the ab plane and 0.78 along c, with a root mean square of 1.52. On their own k-mesh, these sums have 0.073 states per eV and atom at the Fermi level.", "The resistivity times λ is 96.7 × 10⁻¹⁶ Ω m² in the ab plane and 361 along c, with a harmonic mean of 128.", "The remaining notes are on the crystal's structure and ground state.", "The crystal lies 45 meV per atom above another structure of this formula, one from the Materials Project in space group P6_3mc.", "Spin–orbit coupling takes the ground state's density of states at the Fermi level from 0.08 to 0.11 per eV per atom."]}, "run_times": {"this_property": ["r²SCAN single point with band energies, 2 runs (6 atoms, 405 k-points): 12 s (bands at 56 k-points) and 18 s (bands at 120 k-points) on 4 vCPUs (AMD EPYC).", "r²SCAN single point with band energies, 3 runs (6 atoms, 405 k-points): from 9 s (bands at 264 k-points) to 20 s (bands at 320 k-points) on 16 vCPUs (AMD EPYC), summing to 42 s.", "BoltzTraP2, band interpolation and Boltzmann transport, 3 runs (6 atoms, 6 bands): from 4 s (120 irreducible k-points) to 7 s (264 irreducible k-points) on 4 vCPUs (AMD EPYC), summing to 16 s.", "Together these used 14 vCPU-minutes."]}}